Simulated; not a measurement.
{"material": "Y₃Ge₅ on CdSe(000-1)", "family": "semiconductors under one contact", "design": {"semiconductor": "CdSe", "face": "(000-1)", "contact": "Y3Ge5"}, "name": "Y₃Ge₅ on CdSe(000-1)", "semiconductor": "CdSe", "semiconductor_face": "(000-1)", "contact": "Y3Ge5", "contact_structure": "AlB₂ type with ordered vacancies", "contact_space_group": "P-62m", "spin": "none, so any magnetic order is left out", "terminating_element": null, "segregated_element": null, "method": "Periodic cells of alternating semiconductor and contact, each with two interfaces and its own orientation of the contact, which takes the strain. The learned potential PET-MAD chose each cell's endings and arrangement. Our DFT code then relaxed all but the semiconductor's middle in r²SCAN (PAW, 480 eV). A barrier joins r²SCAN's Fermi level to the bulk's HSE06 band edges through the electrostatic potential in that middle, with spin–orbit coupling in the valence edge. It is the named face's, and the interface energy is the mean of that face's and the opposite one's. The interface energy is against the bulk semiconductor and the strained contact, whose strain energy is the learned potential's, at the chemical potentials given, which are in the middle of any range that is left free, and against the pure element for any added atoms. That with no reservoir has each cell at the potentials that favour it least, of those that the two crystals allow. A relaxation has settled once its forces are under 0.12 eV/Å and the next step promises under 0.03 eV, or once they are under 0.35 eV/Å and two steps have gained under 0.03 eV.", "check_against_measurements": {"summary": "The calculated electron barriers were compared with 84 published values, for cleanly laid metals and a few silicides on 16 semiconductors, and their difference between two semiconductors under one contact was 0.42 eV off (root mean square), or 0.38 eV without two partly finished cases. Diamond, SiC, GaN and ZnO were then set aside, as their barriers had been 0.6 to 1.2 eV off in separate checks of changing the contact, and on the other eleven it was 0.30 eV off, against 0.58 eV for predicting none, with barriers that were 0.16 eV too low on average, and nearly 0.4 eV on ZnS, ZnTe and CdTe. The difference between two contacts on one III–V crystal was worse than predicting none, and so was that between two nitrides or other such compounds on Si or Ge. On Ge, counting a later comparison, six of the seven contacts that were calculated under 0.35 eV measure 0.49 to 0.60. The ordered alloys, InAs, GaSb, AlSb, AlP, BP, BAs, BeTe, CdSe, the polar faces of CdS, compound contacts on any of these but Si and Ge, hole barriers, interface energies and the effect of changing the face are unchecked.", "properties": {"electron barrier": {"bar": "missed, with an error in a change of 0.42 eV, against a bar of 0.40 and 1.50 for predicting no change, once two partly finished cases are counted", "least_change_taken_as_resolved": "0.45 eV"}}, "failed": {"a barrier's change between two contacts on one III–V crystal": "an error in a change of 0.22 eV, against a bar of 0.40 and 0.17 for predicting no change", "a barrier's change between two nitrides or other such compounds on Si or Ge": "an error in a change of 0.36 eV, against a bar of 0.40 and 0.26 for predicting no change"}}, "notes": ["on this polar face the barrier is rough, as the potential's slope in the semiconductor's middle is followed in a straight line to the face", "every interface is clean and at 0 K; the search lets the outer 3 to 4 Å of each crystal mix, which for a reactive metal can take up most or all of the contact, as that may be only 11 Å thick", "the search is short and can miss the lowest arrangement, and the barriers have no image lowering or band bending", "the k-mesh is shifted to leave out the zone's centre, so states at a band's very edge aren't sampled; a negative barrier means that the Fermi level lies in the band, and its size is rough", "VASP supplied the band edges' small steps from the k-mesh to the true extrema, and the spin–orbit shift", "the search could add or remove outer atoms, so the element that meets the contact needn't be the one that usually ends this face"], "caution": "Some of these results are doubtful; see the notes after them.", "electron_barrier_eV": -0.04, "hole_barrier_eV": 1.46, "hse06_band_gap_eV": 1.41, "interface_energy_J_per_m2": -1.16, "interface_energy_with_no_reservoir_J_per_m2": 0.02, "values_are": "means over the cells", "cells_without_a_result": 0, "barrier_standard_error_eV": 0.14, "barrier_standard_error_is": "from the 0.14 eV by which such a contact's cells usually scatter", "chemical_potentials_against_the_elements_eV": {"Cd": -0.76, "Se": -0.76, "Y": -1.02, "Ge": -0.61}, "cells": [{"contact_face": "(0001)", "contact_strains_percent": [-3.8, -3.8], "area_angstrom2": 114.5, "formula": "Cd49Ge45Se59Y36", "electron_barrier_eV": -0.04, "hole_barrier_eV": 1.46, "interface_energy_J_per_m2": -1.16, "rough_electron_barrier_at_the_opposite_face_eV": 0.03, "k_mesh": [4, 4, 1], "largest_force_eV_per_angstrom": 0.054, "relaxation_settled": true, "thickest_mixed_layer_angstrom": 0.0, "contact_atoms": 81, "contact_atoms_over_3.6_angstrom_from_the_semiconductors": 63, "structure_from_the_learned_potential": {"lattice_angstrom": [[8.692, 7.528, 0.0], [-10.865, 3.764, 0.0], [-5.965, 0.673, 41.981]], "species": ["Ge", "Ge", "Ge", "Ge", "Ge", "Ge", "Ge", "Ge", "Ge", "Ge", "Ge", "Ge", "Ge", "Ge", "Ge", "Y", "Y", "Y", "Y", "Y", "Y", "Y", "Y", "Y", "Se", "Se", "Se", "Se", "Se", "Se", "Se", "Se", "Cd", "Cd", "Cd", "Cd", "Cd", "Cd", "Cd", "Se", "Se", "Se", "Se", "Se", "Se", "Se", "Cd", "Cd", "Cd", "Cd", "Cd", "Cd", "Cd", "Se", "Se", "Se", "Se", "Se", "Se", "Se", "Cd", "Cd", "Cd", "Cd", "Cd", "Cd", "Cd", "Se", "Se", "Se", "Se", "Se", "Se", "Se", "Cd", "Cd", "Cd", "Cd", "Cd", "Cd", "Cd", "Se", "Se", "Se", "Se", "Se", "Se", "Se", "Cd", "Cd", "Cd", "Cd", "Cd", "Cd", "Cd", "Se", "Se", "Se", "Se", "Se", "Se", "Se", "Cd", "Cd", "Cd", "Cd", "Cd", "Cd", "Cd", "Se", "Se", "Se", "Se", "Se", "Se", "Se", "Cd", "Cd", "Cd", "Cd", "Cd", "Cd", "Cd", "Se", "Se", "Se", "Se", "Se", "Se", "Se", "Se", "Se", "Y", "Y", "Y", "Y", "Y", "Y", "Y", "Y", "Y", "Ge", "Ge", "Ge", "Ge", "Ge", "Ge", "Ge", "Ge", "Ge", "Ge", "Ge", "Ge", "Ge", "Ge", "Ge", "Y", "Y", "Y", "Y", "Y", "Y", "Y", "Y", "Y", "Ge", "Ge", "Ge", "Ge", "Ge", "Ge", "Ge", "Ge", "Ge", "Ge", "Ge", "Ge", "Ge", "Ge", "Ge", "Y", "Y", "Y", "Y", "Y", "Y", "Y", "Y", "Y"], "cartesian_positions_angstrom": [[-3.284, 5.919, -15.736], [-2.72, 3.083, -15.742], [-7.048, 3.71, -15.724], [3.792, 4.333, -15.729], [3.254, 7.187, -15.723], [-9.807, 4.63, -15.708], [-0.568, 9.353, -15.702], [5.934, 6.22, -15.691], [-0.51, 4.972, -15.668], [0.719, 7.183, -15.62], [1.453, 3.37, -15.621], [-1.472, 0.869, -15.576], [-2.935, 8.426, -15.572], [-5.061, 2.153, -15.562], [-5.814, 5.917, -15.559], [2.126, 5.482, -13.603], [-0.711, 2.889, -13.577], [-1.478, 6.833, -13.569], [1.486, 9.212, -13.501], [-4.36, 4.27, -13.499], [-8.004, 5.473, -13.49], [5.078, 8.036, -13.442], [-2.215, 10.477, -13.433], [-5.123, 8.013, -13.433], [-6.524, 3.805, -11.845], [3.432, 3.826, -11.817], [-2.808, 2.716, -11.814], [2.887, 7.477, -11.813], [-3.566, 6.374, -11.808], [-0.648, 8.748, -11.786], [0.666, 1.309, -11.777], [6.484, 6.332, -11.729], [4.322, 7.482, -9.411], [8.666, 7.574, -9.386], [-4.295, 7.521, -9.374], [2.269, 3.76, -9.274], [-2.206, 3.682, -9.262], [-0.048, 7.628, -9.28], [-6.514, 3.762, -9.158], [-8.699, 5.032, -8.405], [4.429, 5.023, -8.427], [-4.323, 5.016, -8.405], [-2.22, 8.858, -8.419], [-2.218, 1.183, -8.424], [0.006, 5.032, -8.611], [2.171, 8.766, -8.407], [-8.692, 5.018, -5.757], [4.346, 5.018, -5.757], [-4.346, 5.018, -5.757], [-2.173, 8.782, -5.757], [-2.173, 1.255, -5.757], [0.0, 5.018, -5.757], [2.173, 8.782, -5.757], [-6.519, 3.764, -4.877], [-4.346, 7.528, -4.877], [-2.173, 3.764, -4.877], [0.0, 7.528, -4.877], [0.0, 0.0, -4.877], [2.173, 3.764, -4.877], [4.346, 7.528, -4.877], [-6.519, 3.764, -2.212], [-4.346, 7.528, -2.212], [-2.173, 3.764, -2.212], [0.0, 7.528, -2.212], [0.0, 0.0, -2.212], [2.173, 3.764, -2.212], [4.346, 7.528, -2.212], [-8.692, 5.018, -1.332], [4.346, 5.018, -1.332], [-4.346, 5.018, -1.332], [-2.173, 8.782, -1.332], [-2.173, 1.255, -1.332], [0.0, 5.018, -1.332], [2.173, 8.782, -1.332], [-8.692, 5.018, 1.332], [4.346, 5.018, 1.332], [-4.346, 5.018, 1.332], [-2.173, 8.782, 1.332], [-2.173, 1.255, 1.332], [0.0, 5.018, 1.332], [2.173, 8.782, 1.332], [-6.519, 3.764, 2.212], [-4.346, 7.528, 2.212], [-2.173, 3.764, 2.212], [0.0, 7.528, 2.212], [0.0, 0.0, 2.212], [2.173, 3.764, 2.212], [4.346, 7.528, 2.212], [-6.519, 3.764, 4.877], [-4.346, 7.528, 4.877], [-2.173, 3.764, 4.877], [0.0, 7.528, 4.877], [0.0, 0.0, 4.877], [2.173, 3.764, 4.877], [4.346, 7.528, 4.877], [-8.692, 5.018, 5.757], [4.346, 5.018, 5.757], [-4.346, 5.018, 5.757], [-2.173, 8.782, 5.757], [-2.173, 1.255, 5.757], [0.0, 5.018, 5.757], [2.173, 8.782, 5.757], [-8.663, 4.953, 8.424], [4.236, 5.078, 8.415], [-4.377, 5.04, 8.38], [-2.202, 8.732, 8.409], [-2.175, 1.129, 8.424], [0.069, 5.087, 8.365], [2.302, 8.865, 8.389], [-2.119, 3.702, 9.051], [0.058, 7.634, 9.206], [2.142, 3.697, 9.299], [-4.428, 7.574, 9.314], [-6.488, 3.773, 9.448], [4.342, 7.542, 9.48], [-2.155, 11.234, 9.488], [-2.439, 4.661, 11.433], [-0.577, 6.673, 11.602], [1.757, 4.78, 11.722], [-5.197, 3.97, 11.819], [3.078, 7.209, 11.863], [-4.138, 6.811, 11.83], [-2.086, 11.165, 12.075], [-5.256, 1.928, 13.746], [-3.059, 8.252, 13.834], [-8.872, 3.23, 13.858], [-1.663, 0.686, 13.87], [1.264, 3.235, 13.903], [-5.995, 5.78, 13.906], [4.196, 5.744, 13.971], [0.511, 7.011, 14.068], [-2.307, 4.432, 14.11], [-6.677, 3.622, 15.583], [0.515, 1.145, 15.614], [-3.095, 2.344, 15.625], [3.427, 3.678, 15.641], [6.366, 6.115, 15.645], [-0.92, 8.704, 15.66], [-3.822, 6.16, 15.655], [2.712, 7.409, 15.669], [-0.131, 4.863, 15.72], [-4.526, 4.065, 17.693], [1.255, 9.1, 17.711], [-2.351, 10.356, 17.721], [-0.928, 2.798, 17.73], [-5.261, 7.826, 17.73], [2.007, 5.339, 17.747], [-8.684, 3.773, 17.818], [-6.514, 5.627, 17.835], [6.517, 8.131, 17.849], [-2.731, 7.846, 17.856], [3.78, 9.101, 17.852], [1.599, 2.84, 17.855], [4.357, 6.255, 17.876], [0.012, 6.905, 17.891], [-2.18, 4.998, 17.891], [-0.081, 4.785, 19.951], [-6.602, 3.534, 19.925], [6.441, 6.039, 19.943], [-3.962, 6.129, 19.944], [0.391, 1.114, 19.932], [2.562, 7.39, 19.944], [-3.039, 2.536, 19.933], [-0.86, 8.824, 19.942], [3.487, 3.788, 19.942], [-6.51, 5.635, 22.064], [6.524, 8.147, 22.048], [0.004, 6.895, 22.066], [-2.174, 5.008, 22.061], [-8.688, 3.758, 22.049], [4.342, 6.263, 22.063], [1.629, 2.811, 22.059], [3.8, 9.082, 22.064], [-2.717, 7.836, 22.056], [-4.526, 4.062, 22.056], [-2.351, 10.345, 22.066], [1.991, 5.32, 22.066], [-0.908, 2.814, 22.062], [1.266, 9.09, 22.061], [-5.255, 7.836, 22.064], [-0.087, 4.79, 24.191], [-6.597, 3.535, 24.191], [6.438, 6.053, 24.181], [-3.949, 6.136, 24.179], [0.39, 1.117, 24.185], [2.552, 7.38, 24.191], [-3.03, 2.531, 24.18], [-0.856, 8.822, 24.188], [3.486, 3.794, 24.197]]}, "structure_relaxed_in_r2scan": {"lattice_angstrom": [[8.692, 7.528, 0.0], [-10.865, 3.764, 0.0], [-5.967, 0.681, 41.999]], "species": ["Ge", "Ge", "Ge", "Ge", "Ge", "Ge", "Ge", "Ge", "Ge", "Ge", "Ge", "Ge", "Ge", "Ge", "Ge", "Y", "Y", "Y", "Y", "Y", "Y", "Y", "Y", "Y", "Se", "Se", "Se", "Se", "Se", "Se", "Se", "Se", "Cd", "Cd", "Cd", "Cd", "Cd", "Cd", "Cd", "Se", "Se", "Se", "Se", "Se", "Se", "Se", "Cd", "Cd", "Cd", "Cd", "Cd", "Cd", "Cd", "Se", "Se", "Se", "Se", "Se", "Se", "Se", "Cd", "Cd", "Cd", "Cd", "Cd", "Cd", "Cd", "Se", "Se", "Se", "Se", "Se", "Se", "Se", "Cd", "Cd", "Cd", "Cd", "Cd", "Cd", "Cd", "Se", "Se", "Se", "Se", "Se", "Se", "Se", "Cd", "Cd", "Cd", "Cd", "Cd", "Cd", "Cd", "Se", "Se", "Se", "Se", "Se", "Se", "Se", "Cd", "Cd", "Cd", "Cd", "Cd", "Cd", "Cd", "Se", "Se", "Se", "Se", "Se", "Se", "Se", "Cd", "Cd", "Cd", "Cd", "Cd", "Cd", "Cd", "Se", "Se", "Se", "Se", "Se", "Se", "Se", "Se", "Se", "Y", "Y", "Y", "Y", "Y", "Y", "Y", "Y", "Y", "Ge", "Ge", "Ge", "Ge", "Ge", "Ge", "Ge", "Ge", "Ge", "Ge", "Ge", "Ge", "Ge", "Ge", "Ge", "Y", "Y", "Y", "Y", "Y", "Y", "Y", "Y", "Y", "Ge", "Ge", "Ge", "Ge", "Ge", "Ge", "Ge", "Ge", "Ge", "Ge", "Ge", "Ge", "Ge", "Ge", "Ge", "Y", "Y", "Y", "Y", "Y", "Y", "Y", "Y", "Y"], "cartesian_positions_angstrom": [[-3.298, 5.916, -15.73], [-2.732, 3.058, -15.736], [-7.048, 3.703, -15.73], [3.793, 4.308, -15.724], [3.249, 7.199, -15.725], [-9.816, 4.625, -15.695], [-0.581, 9.332, -15.684], [5.916, 6.212, -15.68], [-0.496, 4.967, -15.657], [0.726, 7.177, -15.605], [1.455, 3.361, -15.607], [-1.474, 0.848, -15.568], [-2.95, 8.424, -15.562], [-5.06, 2.146, -15.523], [-5.81, 5.912, -15.518], [2.14, 5.476, -13.628], [-0.691, 2.834, -13.604], [-1.479, 6.87, -13.6], [1.498, 9.198, -13.498], [-4.352, 4.262, -13.477], [-7.995, 5.482, -13.486], [5.091, 8.04, -13.416], [-2.213, 10.464, -13.408], [-5.117, 8.004, -13.405], [-6.545, 3.793, -11.834], [3.441, 3.839, -11.794], [-2.765, 2.728, -11.794], [2.886, 7.458, -11.795], [-3.532, 6.356, -11.792], [-0.642, 8.731, -11.758], [0.681, 1.307, -11.756], [6.481, 6.322, -11.687], [4.329, 7.467, -9.443], [8.644, 7.566, -9.419], [-4.292, 7.544, -9.433], [2.274, 3.742, -9.294], [-2.227, 3.689, -9.262], [-0.035, 7.636, -9.288], [-6.516, 3.763, -9.166], [-8.714, 5.02, -8.385], [4.43, 5.015, -8.411], [-4.332, 5.038, -8.388], [-2.218, 8.857, -8.403], [-2.226, 1.184, -8.407], [0.007, 5.029, -8.599], [2.187, 8.764, -8.387], [-8.692, 5.018, -5.757], [4.346, 5.018, -5.757], [-4.346, 5.018, -5.757], [-2.173, 8.782, -5.757], [-2.173, 1.255, -5.757], [0.0, 5.018, -5.757], [2.173, 8.782, -5.757], [-6.519, 3.764, -4.877], [-4.346, 7.528, -4.877], [-2.173, 3.764, -4.877], [0.0, 7.528, -4.877], [0.0, 0.0, -4.877], [2.173, 3.764, -4.877], [4.346, 7.528, -4.877], [-6.519, 3.764, -2.212], [-4.346, 7.528, -2.212], [-2.173, 3.764, -2.212], [0.0, 7.528, -2.212], [0.0, 0.0, -2.212], [2.173, 3.764, -2.212], [4.346, 7.528, -2.212], [-8.692, 5.018, -1.332], [4.346, 5.018, -1.332], [-4.346, 5.018, -1.332], [-2.173, 8.782, -1.332], [-2.173, 1.255, -1.332], [0.0, 5.018, -1.332], [2.173, 8.782, -1.332], [-8.692, 5.018, 1.332], [4.346, 5.018, 1.332], [-4.346, 5.018, 1.332], [-2.173, 8.782, 1.332], [-2.173, 1.255, 1.332], [0.0, 5.018, 1.332], [2.173, 8.782, 1.332], [-6.519, 3.764, 2.212], [-4.346, 7.528, 2.212], [-2.173, 3.764, 2.212], [0.0, 7.528, 2.212], [0.0, 0.0, 2.212], [2.173, 3.764, 2.212], [4.346, 7.528, 2.212], [-6.519, 3.764, 4.877], [-4.346, 7.528, 4.877], [-2.173, 3.764, 4.877], [0.0, 7.528, 4.877], [0.0, 0.0, 4.877], [2.173, 3.764, 4.877], [4.346, 7.528, 4.877], [-8.692, 5.018, 5.757], [4.346, 5.018, 5.757], [-4.346, 5.018, 5.757], [-2.173, 8.782, 5.757], [-2.173, 1.255, 5.757], [0.0, 5.018, 5.757], [2.173, 8.782, 5.757], [-8.67, 4.931, 8.441], [4.234, 5.09, 8.433], [-4.396, 5.027, 8.395], [-2.218, 8.735, 8.416], [-2.187, 1.116, 8.443], [0.067, 5.093, 8.383], [2.31, 8.863, 8.4], [-2.124, 3.694, 9.003], [0.057, 7.651, 9.16], [2.141, 3.685, 9.284], [-4.433, 7.568, 9.302], [-6.497, 3.764, 9.447], [4.332, 7.536, 9.492], [-2.166, 11.226, 9.491], [-2.371, 4.635, 11.42], [-0.514, 6.638, 11.581], [1.751, 4.735, 11.723], [-5.148, 4.007, 11.845], [2.998, 7.217, 11.916], [-4.088, 6.79, 11.844], [-2.119, 11.105, 12.091], [-5.252, 1.922, 13.718], [-3.042, 8.26, 13.834], [-8.866, 3.243, 13.843], [-1.675, 0.696, 13.872], [1.282, 3.224, 13.898], [-6.011, 5.777, 13.922], [4.207, 5.754, 13.972], [0.491, 7.016, 14.079], [-2.296, 4.456, 14.104], [-6.66, 3.601, 15.563], [0.51, 1.142, 15.605], [-3.095, 2.358, 15.612], [3.431, 3.693, 15.634], [6.382, 6.108, 15.641], [-0.908, 8.738, 15.661], [-3.814, 6.165, 15.641], [2.709, 7.411, 15.67], [-0.12, 4.859, 15.714], [-4.528, 4.067, 17.667], [1.258, 9.106, 17.692], [-2.352, 10.367, 17.717], [-0.941, 2.792, 17.702], [-5.26, 7.824, 17.708], [2.004, 5.345, 17.738], [-8.685, 3.767, 17.813], [-6.509, 5.624, 17.856], [6.5, 8.128, 17.854], [-2.734, 7.869, 17.846], [3.765, 9.123, 17.844], [1.58, 2.858, 17.853], [4.351, 6.248, 17.882], [0.02, 6.911, 17.903], [-2.188, 4.986, 17.892], [-0.082, 4.778, 19.958], [-6.6, 3.528, 19.934], [6.446, 6.035, 19.952], [-3.976, 6.13, 19.945], [0.371, 1.114, 19.946], [2.547, 7.39, 19.96], [-3.04, 2.54, 19.935], [-0.858, 8.84, 19.95], [3.487, 3.793, 19.95], [-6.475, 5.643, 22.085], [6.555, 8.155, 22.053], [0.046, 6.907, 22.078], [-2.185, 5.016, 22.073], [-8.7, 3.768, 22.065], [4.334, 6.259, 22.08], [1.617, 2.808, 22.075], [3.795, 9.082, 22.077], [-2.718, 7.827, 22.064], [-4.517, 4.057, 22.052], [-2.345, 10.336, 22.088], [1.995, 5.315, 22.068], [-0.91, 2.827, 22.076], [1.27, 9.104, 22.071], [-5.246, 7.843, 22.064], [-0.087, 4.786, 24.206], [-6.593, 3.532, 24.21], [6.437, 6.046, 24.195], [-3.975, 6.13, 24.196], [0.369, 1.113, 24.194], [2.538, 7.376, 24.194], [-3.033, 2.538, 24.193], [-0.854, 8.83, 24.2], [3.489, 3.798, 24.214]]}}], "notes_on_the_results": {"notes": ["in cell 1 the two interfaces together are rich in the semiconductor's anions, as the search could choose among a face's endings and add atoms; a real contact with fewer to draw on could have another barrier", "at electron barriers under 0.16 eV the Fermi level is inside r²SCAN's own conduction band, whose electrons may hold the barrier up", "a negative interface energy may mean that the two crystals gain by reacting, or may come from where a free chemical potential was put in its range. The barrier is that of the arrangements found, and another search could give a different one", "the search could add or remove atoms at the chemical potentials given, as if from a reservoir, and the interface energy includes what that gained; had the two crystals been their only source, with pure elements left over, the same cells would give 0.02 J/m², or less if those elements reacted in turn", "the calculated gap is 0.2 to 0.4 eV narrower than the measured one"]}, "run_times": ["structure search with the learned potential PET-MAD (189 atoms): 1,054 s on 16 vCPUs (AMD EPYC).", "r²SCAN relaxation in our DFT code (189 atoms): 168 s on 60 vCPUs (AMD EPYC).", "r²SCAN single point in our DFT code (189 atoms): 1,110 s on 60 vCPUs (AMD EPYC)."]}